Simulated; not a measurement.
{"formula": "Ti4TaAl3", "space_group": "P4/mmm", "property": "relaxed structure and formation energy", "method": {"name": "r²SCAN", "program": "dft", "known_error": "On alloys and other crystals with few anions or none in our tests, it missed measured formation enthalpies by 0.05 eV per atom and volumes by 1.5% on average. Its competing phases and elements may have used any of our builds. Put on one zero, their energies agreed within 0.13 meV per atom in nine of ten, but about one magnetic run in fifty ended in another state."}, "notes": ["The values with spin–orbit coupling rest on a further run, with no atom moved and the spins started along c. All the others leave it out.", "The hull is built from a list of measured and predicted phases of these elements, in the same method. Most of those were relaxed by a learned potential and then loosely by DFT, which in a few left the potential's cell as it was.", "In our tests the cohesive energies of 22 transition metals missed by 0.4 eV per atom on average, and a compound carries its elements' errors in proportion.", "The states at the Fermi level are averaged over about 0.1 eV.", "A label such as Al1 counts that element's sites, in the structure's order.", "The formation energy is relative to ω-Ti (lower in r²SCAN than its usual form), bcc Ta and fcc Al.", "Our list of phases has no other structure of this formula, so none was compared."], "caution": "Some of these results are doubtful; see the notes after them.", "values": {"formation_energy_eV_per_atom": -0.337, "energy_above_hull_meV_per_atom": 34, "cohesive_energy_eV_per_atom": 5.02, "band_gap_eV": 0.0, "states_at_fermi_level_per_eV_per_atom": 0.67, "unenhanced_sommerfeld_coefficient_mJ_per_K2_per_mol_of_atoms": 1.57, "density_g_per_cm3": 5.73, "volume_Å3_per_atom": 16.41, "magnetic_order": "antiferromagnetic", "kind_of_order_is_decided_in_this_method": false, "net_moment_μB_per_formula_unit": 0.0, "formation_energy_with_spin_orbit_eV_per_atom": -0.337, "band_gap_with_spin_orbit_eV": 0.0, "states_at_fermi_level_with_spin_orbit_per_eV_per_atom": 0.7, "dimensions_of_bonding": 3, "is_polar": false, "nearest_neighbours_Å": {"Ti–Al": 2.82, "Ti–Ta": 2.85}, "neighbours": {"Ti": "6 Al (4 at 2.82 and 2 at 2.85 Å), 2 Ta at 2.85 Å and 4 Ti at 2.89 Å [cuboctahedron]", "Ta": "8 Ti at 2.85 Å and 4 Al at 2.89 Å [cuboctahedron]", "Al1": "8 Ti at 2.82 Å and 4 Al at 2.89 Å [cuboctahedron]", "Al2": "8 Ti at 2.85 Å and 4 Ta at 2.89 Å [cuboctahedron]", "Al3": "8 Ti at 2.82 Å and 4 Al at 2.89 Å [cuboctahedron]"}, "lowest_mixture_of_other_formulas": [{"formula": "TiAl", "space_group": "P4/mmm", "share_of_atoms": 0.375, "formation_energy_eV_per_atom": -0.444, "structure_is_from": "the Materials Project"}, {"formula": "TiTaAl", "space_group": "P6_3/mmc", "share_of_atoms": 0.375, "formation_energy_eV_per_atom": -0.349, "structure_is_by_analogy": true}, {"formula": "Ti3Al", "space_group": "P6_3/mmc", "share_of_atoms": 0.25, "formation_energy_eV_per_atom": -0.296, "structure_is_from": "the Materials Project"}], "energy_above_that_mixture_meV_per_atom": 34}, "structure": {"cell": {"a": 4.09, "c": 7.848}, "sites": [["Ti", "4i", 0, 0.5, 0.252], ["Ta", "1a", 0, 0, 0], ["Al", "1b", 0, 0, 0.5], ["Al", "1c", 0.5, 0.5, 0], ["Al", "1d", 0.5, 0.5, 0.5]], "relaxed_in": "r²SCAN", "before_relaxation": {"source": "a calculated one from the Alexandria database", "space_group": "P4/mmm", "cell": {"a": 4.28, "c": 7.207}, "sites": [["Ti", "4i", 0, 0.5, 0.2479], ["Ta", "1a", 0, 0, 0], ["Al", "1b", 0, 0, 0.5], ["Al", "1c", 0.5, 0.5, 0], ["Al", "1d", 0.5, 0.5, 0.5]]}}, "notes_on_the_results": {"notes": ["DFT reaches this structure both by itself and after a learned potential has taken the relaxation's first steps. No distortion of lower symmetry was looked for, except any that an order of spins or orbitals brings, so the crystal may be unstable against one.", "The relaxed crystal is itself among the listed phases, one from Alexandria.", "The magnetic order is undecided, since the lowest states are too close to rank with confidence. Only some starts reach its moments, and DFT often gives such a metal moments that the real one lacks, so this one's may not be real."]}, "run_times": {"relaxation_and_ground_state": ["The learned potential PET-MAD, first guess at the structure, which DFT may not use (8 atoms): 18 s on 4 vCPUs (AMD EPYC).", "r²SCAN single point, 25 runs: from 6 s (8 atoms, 216 k-points, light settings) to 41 s (8 atoms, 648 k-points, spin-polarised) on 4 vCPUs (AMD EPYC), summing to 7.7 min.", "r²SCAN single point, 2 runs (16 atoms, 147 k-points, spin-polarised, light settings): 10 to 14 s each on 16 vCPUs (AMD EPYC).", "r²SCAN relaxation, 4 runs (8 atoms): from 10 s (128 k-points, 4 steps) to 27 s (294 k-points, 11 steps) on 4 vCPUs (AMD EPYC), summing to 66 s.", "r²SCAN single point with band energies (8 atoms, 648 k-points, bands at 160 k-points, spin-polarised): 19 s on 16 vCPUs (AMD EPYC).", "r²SCAN single point with density of states (8 atoms, 144 k-points, 1,152-point k-mesh for the density of states, spin-polarised): 11 s on 16 vCPUs (AMD EPYC).", "r²SCAN+SOC single point with density of states (8 atoms, 144 k-points, 1,152-point k-mesh for the density of states): 29 s on 16 vCPUs (AMD EPYC).", "Together these used 58 vCPU-minutes."]}}